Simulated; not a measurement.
{"material": "amorphous SiO₂/largely crystalline HfO₂ with an oxide layer of 75% In and 25% Ho", "family": "dipole layers between amorphous silica and largely crystalline hafnia", "design": {"dopant": "Ho", "codopant": "In", "share": 75}, "added_cations_1e14_per_cm2": {"Ho": 1.81, "In": 5.44}, "method": "Learned potentials made this structure. NEP89 quenched the two films, and PET-MAD relaxed them, and then, with every mass set to 25 u, melted the middle of the stack at 5000 K, held it at 3200 K for 4.5 ps, cooled it to 1400 K in 9 ps and then to 100 K, and relaxed it. r²SCAN in our DFT code at 500 eV (PAW, Γ point, dipole correction) then relaxed it for up to 12 steps, towards 0.12 eV/Å. Atoms tagged 0 stayed where the potentials put them, and those tagged 2 moved as one body. The undoped stacks' and crystalline oxides' values were calculated beforehand in our DFT code, with the same PAW files. A threshold shift is the vacuum step of a blank, which is the same stack with a layer of HfO₂, less this stack's. The learned potential is poor for open 4f shells, so it melted Y in place of Ho, and only the DFT relaxation tells the two apart. There Ho is trivalent, with its 4f electrons held in the core, so their levels are left out of the gap.", "check_against_measurements": "This method missed its check: for six elements, differences between mean shifts were 0.32 V off, where 0.25 was allowed and predicting no change gives 0.44. That supports a large change's direction, and not its size. The other quantities are unchecked. No measured shift was compared for Ho. No measured shift was compared for In.", "limits": "There is no silicon channel, gate metal or fixed charge, and the layer was put at the interface by hand. The potentials have no explicit long-range electrostatics. PET-MAD's energies favour large dipoles more than r²SCAN's do, so it probably exaggerates differences between layers. The slab's free faces can set its gap. The melt's height is fixed by an assumed volume for each oxide, which the added thickness mostly repeats.", "note": "This is one small glass. Its step scatters from glass to glass by 0.6 to 1.2 V, depending on the layer, so only the mean of many is a prediction. A state's shares are as our DFT code divides it among the atoms, and another division would give other shares.", "caution": "Some of these results are doubtful; see the notes after them.", "zero_of_the_shifts": "The blank only adds HfO₂ to HfO₂, which should shift nothing, yet its vacuum step lies 0.26 ± 0.05 V from that of the stack with no layer, for an unknown cause. So the zero of these shifts is unsure by about that much, and those from the blank were mostly more negative than the measured ones. This layer's mean shift is negative from the blank and positive from the stack with no layer, so the calculation doesn't show which way it moves a threshold.", "threshold_shift_of_all_cells_V": {"mean": -0.193, "standard_error": 0.067, "cells": 126, "mean_from_the_stack_with_no_layer": 0.059}, "r2SCAN": {"vacuum_step_hafnia_less_silica_eV": -0.192, "slab_gap_eV": 2.643, "highest_filled_state_shares": {"O": 0.95, "Si": 0.0, "Hf": 0.04, "In": 0.01, "Ho": 0.0}, "lowest_empty_state_shares": {"O": 0.55, "Si": 0.03, "Hf": 0.03, "In": 0.39, "Ho": 0.01}, "threshold_shift_V": -1.367, "largest_force_left_eV_per_angstrom": 0.041, "dopants": {"Ho": {"effective_coordination_number": 5.07, "oxygen_bond_angstrom": 2.277, "share_of_its_oxygens_on_Si": 0.58, "share_of_its_oxygens_on_Hf": 0.33}, "In": {"effective_coordination_number": 4.47, "oxygen_bond_angstrom": 2.127, "share_of_its_oxygens_on_Si": 0.42, "share_of_its_oxygens_on_Hf": 0.47}}, "Si_O_Si_bridges": 41, "oxygens_on_one_Si": 14, "O_O_bonds": 0}, "structure_from_the_learned_potentials": {"cell_angstrom": [10.5, 10.5, 29.0], "elements": "O O Si O O O O Si Si O O Si O O O Si O O Si Si Si O O Si O O O Si O O Si Si O O O O O Si Si O O O Si Si O O Si O O Si O O O O O O O O O Si O Si Si O O O O Si Si O O Si O Hf O Hf O Hf Hf O O Hf Hf O O O O Hf O O O O O O O Hf O Hf O Hf O Hf O O Hf O O Hf O O O Hf O Hf O O O O O Hf O O O Hf O O O O Hf Hf O Hf Hf Hf O O O Hf O O O O O Hf O In O In In O In O O O O O O O Ho O In In Ho O", "tags": "01110100010100111001001000001100110001001010111011101010000110101111011111221112112122221122211211111212211122222222111112111212122112122221122211111111111111111111", "positions_angstrom": [[2.293, 9.936, 7.234], [8.082, 0.555, 9.654], [7.453, 6.076, 12.29], [2.622, 5.534, 10.769], [10.026, 10.475, 7.439], [0.621, 6.336, 12.488], [7.614, 9.796, 6.13], [3.198, 8.731, 6.639], [0.568, 2.601, 8.707], [5.936, 8.724, 14.552], [9.346, 1.275, 5.342], [3.727, 6.892, 15.698], [1.461, 1.271, 8.714], [9.196, 4.045, 5.473], [4.611, 8.898, 12.281], [6.804, 6.906, 9.556], [6.069, 4.222, 14.994], [6.15, 9.936, 8.286], [1.002, 10.329, 8.133], [5.144, 7.906, 13.438], [3.392, 6.002, 7.515], [3.493, 7.612, 7.792], [2.728, 8.003, 16.367], [0.441, 7.893, 5.839], [5.853, 1.203, 6.324], [0.282, 7.858, 7.48], [1.754, 5.787, 7.582], [6.083, 5.442, 6.781], [8.063, 7.891, 9.404], [5.817, 0.011, 10.739], [0.398, 6.431, 8.291], [9.341, 2.633, 6.262], [7.178, 5.792, 10.713], [3.513, 3.05, 10.741], [2.081, 8.043, 5.567], [0.166, 2.857, 7.165], [4.703, 9.292, 6.157], [2.948, 4.215, 9.815], [6.062, 10.117, 6.669], [10.09, 9.16, 5.258], [7.909, 4.892, 13.273], [6.029, 2.026, 8.785], [10.091, 7.416, 13.204], [9.2, 10.286, 6.034], [0.88, 9.509, 9.591], [1.472, 3.802, 9.258], [2.155, 9.549, 10.725], [9.614, 5.577, 7.695], [9.614, 0.667, 11.489], [4.915, 9.141, 10.722], [9.763, 2.572, 9.685], [6.267, 6.156, 8.224], [2.702, 2.742, 16.472], [4.55, 5.86, 6.314], [4.59, 2.538, 13.558], [10.116, 6.56, 5.327], [7.469, 5.895, 6.008], [5.995, 3.833, 6.785], [8.076, 2.392, 7.242], [6.473, 0.581, 9.386], [6.09, 6.748, 12.842], [9.087, 5.544, 6.118], [8.745, 1.754, 10.648], [3.85, 4.76, 8.485], [2.091, 8.058, 11.332], [10.13, 7.167, 14.79], [5.557, 7.815, 10.105], [1.483, 6.589, 11.139], [6.465, 2.39, 7.267], [7.612, 2.526, 11.434], [0.391, 6.678, 9.883], [2.984, 9.538, 16.876], [6.106, 1.506, 18.966], [8.154, 0.477, 19.551], [4.7, 0.547, 21.733], [8.192, 1.809, 23.312], [1.996, 0.241, 11.759], [0.881, 6.331, 19.488], [2.734, 3.362, 18.521], [6.438, 2.96, 23.741], [5.125, 6.928, 16.476], [6.239, 8.772, 16.481], [9.939, 4.395, 22.209], [9.788, 4.62, 16.185], [4.7, 5.797, 21.727], [9.946, 0.519, 23.686], [1.189, 0.552, 21.728], [4.694, 7.057, 23.309], [6.467, 4.538, 20.134], [8.031, 5.002, 18.08], [9.948, 8.21, 23.739], [8.196, 8.525, 21.926], [4.697, 8.524, 21.92], [6.519, 9.795, 20.093], [6.715, 0.138, 16.166], [4.693, 1.809, 23.312], [0.93, 2.393, 19.024], [4.582, 5.903, 19.57], [7.888, 7.651, 16.534], [6.622, 3.348, 18.486], [3.849, 7.203, 14.104], [1.19, 1.81, 23.31], [1.667, 10.203, 17.664], [1.189, 3.276, 21.919], [1.192, 7.06, 23.306], [2.913, 9.777, 20.143], [10.25, 2.052, 16.776], [9.856, 3.622, 18.092], [6.449, 0.519, 23.683], [4.692, 3.271, 21.917], [2.942, 5.767, 23.671], [9.945, 9.647, 22.212], [8.188, 5.803, 21.728], [2.941, 4.39, 22.206], [8.19, 3.276, 21.921], [1.184, 5.8, 21.726], [0.442, 7.26, 17.588], [3.063, 4.433, 20.148], [9.654, 7.35, 19.774], [8.379, 1.197, 16.122], [2.887, 6.873, 19.341], [2.943, 8.207, 23.737], [8.689, 10.253, 17.758], [4.706, 0.13, 19.547], [9.932, 4.756, 19.964], [6.443, 5.767, 23.685], [1.204, 4.779, 18.059], [6.443, 8.209, 23.742], [1.406, 1.254, 15.883], [6.448, 9.642, 22.214], [8.2, 0.552, 21.73], [1.355, 0.513, 19.595], [8.04, 6.22, 19.706], [6.441, 4.394, 22.211], [8.391, 1.614, 14.145], [9.94, 2.961, 23.739], [2.943, 0.518, 23.679], [8.194, 7.057, 23.313], [2.942, 2.959, 23.737], [4.427, 9.582, 17.697], [10.02, 10.254, 20.062], [1.195, 8.527, 21.915], [9.939, 5.768, 23.681], [2.946, 9.643, 22.212], [2.916, 5.46, 15.714], [4.18, 3.638, 15.335], [10.19, 10.343, 15.431], [0.876, 5.876, 16.113], [3.023, 1.893, 12.41], [3.565, 9.599, 9.938], [6.882, 2.965, 13.374], [8.504, 2.418, 19.156], [10.326, 8.941, 12.682], [8.648, 7.233, 12.373], [2.968, 10.488, 15.579], [4.716, 4.23, 18.088], [1.362, 1.765, 13.936], [7.6, 2.935, 16.726], [9.299, 9.072, 10.602], [3.329, 1.584, 19.2], [9.734, 8.683, 16.775], [10.205, 0.499, 13.415], [7.805, 5.371, 15.813], [6.239, 7.031, 19.334]]}, "structure_after_r2SCAN": {"cell_angstrom": [10.5, 10.5, 29.0], "elements": "O O Si O O O O Si Si O O Si O O O Si O O Si Si Si O O Si O O O Si O O Si Si O O O O O Si Si O O O Si Si O O Si O O Si O O O O O O O O O Si O Si Si O O O O Si Si O O Si O Hf O Hf O Hf Hf O O Hf Hf O O O O Hf O O O O O O O Hf O Hf O Hf O Hf O O Hf O O Hf O O O Hf O Hf O O O O O Hf O O O Hf O O O O Hf Hf O Hf Hf Hf O O O Hf O O O O O Hf O In O In In O In O O O O O O O Ho O In In Ho O", "tags": "01110100010100111001001000001100110001001010111011101010000110101111011111221112112122221122211211111212211122222222111112111212122112122221122211111111111111111111", "positions_angstrom": [[2.293, 9.936, 7.234], [8.109, 0.533, 9.59], [7.622, 6.042, 12.183], [2.691, 5.484, 10.752], [10.026, 10.475, 7.439], [0.747, 6.291, 12.457], [7.614, 9.796, 6.13], [3.198, 8.731, 6.639], [0.568, 2.601, 8.707], [6.06, 8.655, 14.502], [9.346, 1.275, 5.342], [3.92, 6.786, 15.568], [1.461, 1.271, 8.714], [9.196, 4.045, 5.473], [4.708, 8.866, 12.251], [6.891, 6.909, 9.512], [6.288, 4.255, 14.846], [6.15, 9.936, 8.286], [1.002, 10.329, 8.133], [5.298, 7.851, 13.362], [3.392, 6.002, 7.515], [3.493, 7.612, 7.792], [2.922, 7.924, 16.175], [0.441, 7.893, 5.839], [5.853, 1.203, 6.324], [0.282, 7.858, 7.48], [1.754, 5.787, 7.582], [6.083, 5.442, 6.781], [8.148, 7.882, 9.31], [5.858, 0.025, 10.738], [0.398, 6.431, 8.291], [9.341, 2.633, 6.262], [7.303, 5.764, 10.615], [3.567, 2.987, 10.689], [2.081, 8.043, 5.567], [0.166, 2.857, 7.165], [4.703, 9.292, 6.157], [2.982, 4.167, 9.802], [6.062, 10.117, 6.669], [10.09, 9.16, 5.258], [8.123, 4.864, 13.138], [6.029, 2.026, 8.785], [10.215, 7.394, 13.116], [9.2, 10.286, 6.034], [0.937, 9.484, 9.571], [1.491, 3.788, 9.256], [2.232, 9.52, 10.686], [9.614, 5.577, 7.695], [9.671, 0.603, 11.392], [4.989, 9.136, 10.697], [9.766, 2.578, 9.665], [6.267, 6.156, 8.224], [2.904, 2.641, 16.33], [4.55, 5.86, 6.314], [4.78, 2.479, 13.529], [10.116, 6.56, 5.327], [7.469, 5.895, 6.008], [5.995, 3.833, 6.785], [8.076, 2.392, 7.242], [6.497, 0.585, 9.376], [6.29, 6.754, 12.738], [9.087, 5.544, 6.118], [8.777, 1.703, 10.6], [3.85, 4.76, 8.485], [2.209, 8.015, 11.254], [10.222, 7.121, 14.695], [5.664, 7.829, 10.081], [1.575, 6.557, 11.102], [6.465, 2.39, 7.267], [7.64, 2.47, 11.376], [0.439, 6.67, 9.88], [3.188, 9.452, 16.676], [6.335, 1.417, 18.806], [8.384, 0.386, 19.367], [4.948, 0.453, 21.525], [8.44, 1.714, 23.104], [2.081, 0.217, 11.719], [1.126, 6.234, 19.313], [2.94, 3.242, 18.359], [6.686, 2.866, 23.533], [5.297, 6.812, 16.379], [6.433, 8.642, 16.42], [10.186, 4.3, 22.002], [10.016, 4.508, 15.986], [4.947, 5.702, 21.52], [10.193, 0.424, 23.478], [1.436, 0.458, 21.52], [4.942, 6.962, 23.101], [6.685, 4.453, 19.909], [8.28, 4.882, 17.877], [10.195, 8.115, 23.531], [8.443, 8.43, 21.718], [4.944, 8.429, 21.712], [6.758, 9.69, 19.874], [6.957, -0.007, 16.099], [4.94, 1.715, 23.104], [1.152, 2.29, 18.843], [4.832, 5.81, 19.348], [8.09, 7.525, 16.422], [6.849, 3.235, 18.276], [4.037, 7.059, 13.973], [1.437, 1.715, 23.103], [1.876, 10.102, 17.475], [1.436, 3.182, 21.711], [1.439, 6.966, 23.098], [3.145, 9.674, 19.941], [10.446, 1.96, 16.612], [10.091, 3.535, 17.913], [6.696, 0.424, 23.476], [4.939, 3.176, 21.709], [3.189, 5.673, 23.463], [10.192, 9.552, 22.004], [8.435, 5.708, 21.521], [3.188, 4.296, 21.999], [8.437, 3.181, 21.713], [1.431, 5.706, 21.518], [0.683, 7.159, 17.406], [3.349, 4.332, 19.937], [9.891, 7.247, 19.574], [8.588, 1.094, 15.966], [3.137, 6.775, 19.151], [3.19, 8.113, 23.529], [8.976, 10.161, 17.598], [4.936, 0.035, 19.366], [10.169, 4.661, 19.773], [6.69, 5.673, 23.477], [1.433, 4.688, 17.886], [6.69, 8.114, 23.534], [1.608, 1.175, 15.745], [6.695, 9.548, 22.007], [8.448, 0.457, 21.522], [1.582, 0.404, 19.41], [8.281, 6.116, 19.5], [6.688, 4.299, 22.004], [8.584, 1.533, 13.998], [10.187, 2.866, 23.531], [3.19, 0.423, 23.471], [8.441, 6.962, 23.105], [3.189, 2.864, 23.529], [4.622, 9.492, 17.51], [10.255, 10.147, 19.874], [1.442, 8.432, 21.707], [10.186, 5.674, 23.473], [3.193, 9.548, 22.004], [3.117, 5.357, 15.584], [4.456, 3.6, 15.34], [10.404, 10.262, 15.254], [1.087, 5.776, 15.944], [3.199, 1.847, 12.401], [3.641, 9.586, 9.899], [7.044, 2.924, 13.327], [8.73, 2.318, 18.925], [10.481, 8.9, 12.566], [8.8, 7.227, 12.23], [3.168, 10.413, 15.388], [4.941, 4.092, 17.809], [1.53, 1.768, 13.822], [7.746, 2.829, 16.489], [9.377, 9.017, 10.566], [3.549, 1.478, 19.027], [9.952, 8.578, 16.616], [10.426, 0.471, 13.268], [8.06, 5.323, 15.661], [6.486, 6.945, 19.104]]}, "notes_on_the_results": {"known_limit": "Where our DFT code holds a lanthanide's 4f shell in the core, it uses pslibrary's PAW files with an added f projector. That projector was set by agreement with VASP, so a repeat in VASP isn't wholly independent. "}, "run_times": ["melt and quench of 2 cells with the learned potential PET-MAD, 64 runs (164 atoms): 1,989 to 6,169 s each on 4 vCPUs (AMD EPYC, Intel Xeon).", "r²SCAN relaxation in our DFT code, 128 runs (164 atoms): 141 to 1,187 s each on 16 vCPUs (AMD EPYC, Intel Xeon).", "HSE06 single point in our DFT code, 4 runs (164 atoms): 423 to 1,317 s each on 16 vCPUs (AMD EPYC, Intel Xeon)."]}